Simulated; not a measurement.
{"formula": "Li3HoSb2", "space_group": "P-3m1", "property": "point defect", "of": {"defect": "Li on Ho's site"}, "method": {"name": "HSE06 supercell at one k-point, with the atoms held where r²SCAN left them after a search in PBEsol, and corrected for its size", "program": "VASP 6.6.1, with our DFT code for the band gap and the permittivities, and pydefect 0.10.1 for the correction", "known_error": "This sort of defect wasn't checked systematically, but donors' levels deeper than 0.1 eV were 0.3 eV from measured ones on average, and anion vacancies' 0.5 eV; those tests had no host whose gap r²SCAN closes."}, "notes": ["Charges from 0 to −2 were calculated, in a supercell of 54 atoms whose images lie 10.6 Å apart. There, at one mean-value k-point, away from Γ, VASP relaxed eight defect structures with PBEsol, and then, with r²SCAN, the best at each charge that the defect held. A relaxation stops, often at its first step in the second functional, once it is predicted to gain under 4 meV more in the first or 8 meV in the second, and that gain is counted. One that runs out of steps may have up to 50 meV left. The size correction (after Kumagai and Oba) uses a static permittivity of 24 to 27 by axis, from our DFT code's perturbation theory with r²SCAN. That functional gives this crystal next to no gap, so the permittivity is a rough one, from a coarse k-mesh that avoids the points of high symmetry.", "A shallow level's depth isn't the hybrid's own, since the model takes its mass and permittivity from the study in r²SCAN.", "The remaining notes are on the crystal's structure and ground state.", "Ho is calculated as trivalent, with its 4f electrons held in the core, so their moment and levels are left out. Its PAW file is pslibrary's, regenerated with an added f projector that was set by agreement with VASP.", "The ground state's values with spin–orbit coupling are our DFT code's without it, plus the changes that VASP finds in r²SCAN, since our DFT code can't add it with our PAW files that hold 4f electrons in the core."], "caution": "Some of these results are doubtful; see the notes after them.", "structure": {"cell": {"a": 4.519, "c": 7.15}, "sites": [["Li", "1a", 0, 0, 0], ["Li", "2d", "1/3", "2/3", 0.1478], ["Ho", "1b", 0, 0, 0.5], ["Sb", "2d", "1/3", "2/3", 0.7469]], "relaxed_in": "r²SCAN", "starting_structure": "a calculated one from the Materials Project"}, "values": {"host_band_gap_eV": 0.14, "stable_charges": [0, -1, -2], "further_charges_may_be_stable": true, "transition_levels": [{"charges": "0/-1", "above_valence_band_eV": 0.0, "below_conduction_band_eV": 0.14, "kind": "shallow acceptor"}, {"charges": "-1/-2", "above_valence_band_eV": 0.02, "below_conduction_band_eV": 0.12, "kind": "shallow acceptor"}]}, "ground_state": {"method": "r²SCAN", "program": "our DFT code", "energy_above_hull_meV_per_atom": 0, "magnetic_order_without_4f_moments": "none"}, "notes_on_the_results": {"notes": ["VASP then ran HSE06 on two of the defect's structures and on the perfect cell, with the atoms held. Those are the states that were stable in r²SCAN or might become so, and the hybrid hasn't tested any other charge. The valence-band top is the perfect cell's highest level, moved by r²SCAN's step from its k-point to the true top, and the gap of 0.1 eV is HSE06's by our DFT code. Spin–orbit coupling is left out, and may narrow that gap by up to a few tenths of an eV. The 4f electrons of Ho are held in the core, so any band edge, level or trapping that they would bring is left out.", "As the Fermi level rises through the gap, the defect's charge goes from 0 to −1, then −2. (0/−1) is shallow: no deeper state of its hole was found, and a hydrogen-like model with a calculated band mass of 0.23 free-electron masses binds it by under 0.01 eV. (−1/−2) is shallow: no deeper state of its hole was found, and a hydrogen-like model with a calculated band mass of 0.23 free-electron masses binds it by roughly 0.02 eV. No positive state was found to be stable in the gap.", "Counting from the valence-band top, the study from r²SCAN's energies, in the same gap, has (0/−1) shallow, under 0.01 eV from the valence-band top by a hydrogen-like model; (−1/−2) shallow, about 0.02 eV from the valence-band top by a hydrogen-like model.", "At a charge of −2, it has 6 Sb at 3.16 to 3.20 Å and 8 Li at 3.42 to 3.59 Å, where Ho had 6 Sb at 3.15 Å and 8 Li at 3.57 to 3.63 Å.", "In HSE06 some of the charge is in a band at a charge of −1, so that state is left out.", "No run was made at a positive charge, since the search stops where PBEsol shows no level of the defect's own for more holes, so such a state isn't ruled out.", "These further numbers aren't settled. A state at a charge of −1 isn't counted, since some of the charge is in a band. If it is counted, then by HSE06's own states, at −1 and −2, (−1/−2) lies 0.03 eV inside the valence band. The energy of so spread a hole depends on the cell. At its one k-point, the perfect crystal's highest filled level lies 0.38 eV below the valence-band top, and the hole gains up to 0.11 eV by exchange with itself.", "With so narrow a gap in r²SCAN the bands are far from parabolic, so the band mass is rough, and so is a shallow level's depth. Only the nearest neighbours are listed, so longer bonds may be left out.", "In r²SCAN the crystal's bands meet or nearly do, so its step to the valence-band top is rough.", "The remaining notes are on the crystal's structure and ground state.", "The ground state's bands, in r²SCAN, touch or overlap only slightly, and that functional can close a real gap."]}, "run_times": {"this_property": ["Our DFT code, r²SCAN single point, 2 runs (6 atoms): 8 s (100 k-points) and 14 s (384 k-points) on 4 vCPUs (Intel Xeon).", "Our DFT code, HSE06 single point with band energies (6 atoms, 144 k-points, bands at 3 k-points): 39 s on 16 vCPUs (Intel Xeon).", "Our DFT code, r²SCAN single point with band energies (6 atoms, 196 k-points, bands at 4 k-points): 10 s on 4 vCPUs (Intel Xeon).", "Our DFT code, r²SCAN DFPT permittivity and Born charges with their ground state (6 atoms, 75 k-points): 3.1 min on 4 vCPUs (Intel Xeon).", "Our DFT code, r²SCAN DFPT Γ-point phonons with their ground state (6 atoms, 75 k-points): 7.6 min on 4 vCPUs (Intel Xeon).", "pydefect, finite-size charge corrections, 8 runs: 2 s each on 4 vCPUs, summing to 16 s.", "Its runs, timed or not, include those on the perfect crystal, and the semilocal search for the defect's structures."]}}